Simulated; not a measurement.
{"step": "AlH(Cp)* → Al(Cp)* + H*", "abbreviations": {"Cp": "cyclopentadienyl, C5H5"}, "face": "CoAl(110)", "about": "Part of a network of reactions for the thermal atomic layer deposition of CoAl on itself. The slab was cut from the crystal at rev-vdW-DF2's lattice (a = 2.839 Å), and is 6.2 Å thick, with its lowest 50% of atoms held and Al and Co outermost. It's the face that NiAl and RhAl have lowest in rev-vdW-DF2, and its surface energy is 5% above that of CoAl's own lowest, (210), at the middle of the film's range of chemical potentials. In rev-vdW-DF2's tests of this slab with Cl, CO and an adatom, a finer k-mesh than the energies' moved an energy of adsorption by up to 0.02 eV (0.8%), a wider cell (where the site was the same) by 0.006 eV (0.3%), and more held layers by 0.04 eV (1.9%), where the percentages are of those energies' mean size. The clean slab has no moment in rev-vdW-DF2, but r²SCAN+rVV10 has a magnetic state that is 41 meV an atom lower, which isn't used.", "method": "Plane-wave PAW DFT in our DFT code. rev-vdW-DF2 made the structures and vibrations, from starts that learned potentials proposed, and r²SCAN+rVV10, optB88-vdW and RPBE are single points on those structures. optB88-vdW is close kin to rev-vdW-DF2, so their agreement shows little, and RPBE has no dispersion, so it binds large fragments too weakly. A star marks what is adsorbed. Each fragment is alone in its cell on a clean face, where a film that grows is crowded and rough. Energies are electronic, with no zero-point energy unless they say so. The slab is Al32Co32, with its lowest 32 atoms held, in a cell of 0.91 nm² by 22.5 Å, with a dipole correction. Its k-mesh is 2×2 shifted for structures and 3×3 shifted for energies, which are extrapolated from a Gaussian smearing of 0.2 eV. Each energy had a search for lower electronic states. rev-vdW-DF2's also tested for a magnet, and the other methods have spin only where it found one. Wavenumbers are with the slab held still, so by the reduced mass the stretch of a bond to one of its atoms is too low, by up to about half where that atom is much the lighter. Reactants and products are each at their lowest found, and apart, from runs that aren't among those timed here. Atoms count as bonded within 1.22 times the sum of their covalent radii plus 0.1 Å, and hollows of different stacking aren't told apart.", "search": "The learned potential PET-MAD began 18 scans and 40 guesses with the bonds half made, and refined the lowest, which it also tried at 24 other places. Another learned potential climbed from 32 copies of the lowest tops. DFT tried 1 of the lowest paths, and a lower one may exist. Moves between sites and conformers are taken to be faster than the step. One calculator jumped between all these structures, which is the likely cause of any warning on its trajectory's energy.", "known_errors": ["Against 15 barriers of small molecules on Ru, Rh, Ir and NiAl, derived from measurements (three are those of functionals that match molecular beams, one of them RPBE), the mean absolute error was 0.41 eV (46% of the mean size) in rev-vdW-DF2, 0.50 (55%) in r²SCAN+rVV10, 0.35 (39%) in optB88-vdW and 0.16 (18%) in RPBE. On average rev-vdW-DF2 put the 7 from the gas 0.56 eV (77%) too low, the 5 splittings on the surface 0.29 eV (31%) too low and the 3 recombinations 0.28 eV (22%) too high. In rev-vdW-DF2, 29 differences between them of over 0.2 eV (0.87 on average) were 58% off, and 86% had the right sign. So rev-vdW-DF2 missed our pass mark (0.2 eV and 25%, with differences under 50% off and 85% right in sign). RPBE met it. Trends between faces are barely tested. No measured case had a halogen, a precursor or a large ligand, or was on Mo or a silicide.", "In all 26 whole reactions that were checked against tabulated enthalpies (of metal halides, carbonyls and RuO₄), all four methods put the way from the gaseous precursor to the film too far uphill, by a mean 1.6 to 1.9 eV a molecule (47% to 57% of the mean size). Their spread doesn't show this error, and how it's shared among the steps is unknown.", "A random 162 steps were searched again on PET-MAD alone, about three times as hard and from another seed. In rev-vdW-DF2 its top was over 0.1 eV lower (about 14% of a typical barrier) in 24, and that much higher in 11. Only 10 of the lower ones were converged saddles that lead to the products, and those were at most 0.5 eV lower.", "As a test of the program alone, VASP made r²SCAN+rVV10 single points on the same structures for 1099 steps of smaller fragments without spin. Its barriers differed from our DFT code's by a mean 0.004 eV (0.6% of their mean size), and by at most 0.03."], "outcome": "The top is a saddle that was converged on DFT's forces, with a negative curvature along its mode. DFT relaxations from its two sides gave the structures before and after it. Those could stop at 0.05 eV/Å, so either may be a shelf and no true minimum. The Al–H distance is already 2.04 Å in the minimum before this saddle, which is past what counts as a bond. DFT also followed that first stretch, and its top lies 0.01 eV lower in rev-vdW-DF2, though that is no converged saddle.", "top_above_the_reactants_eV": {"rev-vdW-DF2": 0.01, "r²SCAN+rVV10": 0.02, "optB88-vdW": 0.01, "RPBE": 0.01, "range": "0.01 eV, of values near zero (0.01 eV without RPBE)"}, "reaction_energy_eV": {"rev-vdW-DF2": -0.37, "r²SCAN+rVV10": -0.24, "optB88-vdW": -0.55, "RPBE": -1.17, "range": "0.93 eV, 160% of their mean size (0.31 eV without RPBE)", "signs": "agree"}, "rates": {"about": "By transition-state theory, at kT/h over the highest in free energy of the top and the two sides, with no tunnelling, diffusion or count of equivalent paths. Where two fragments meet, a constant is per site, and is to be multiplied by both coverages. The adsorbate's atoms vibrate harmonically on a rigid slab, with imaginary modes and those under 50 cm⁻¹ raised to that, which understates the entropy of what is loosely bound.", "°C": [200, 300, 400], "forward": {"rev-vdW-DF2_zero_point_change_to_the_top_eV": -0.02, "rev-vdW-DF2_prefactor_over_the_top_at_300_°C_per_s": "6.0e+12", "log10_rate_constant_per_s": {"rev-vdW-DF2": [12.9, 12.9, 12.9], "r²SCAN+rVV10": [12.8, 12.8, 12.8], "optB88-vdW": [12.8, 12.8, 12.9], "RPBE": [12.8, 12.8, 12.9], "range": [0.1, 0.1, 0.1], "range_without_RPBE": [0.1, 0.1, 0.1]}}, "backward": {"rev-vdW-DF2_zero_point_change_to_the_top_eV": -0.07, "rev-vdW-DF2_prefactor_over_the_top_at_300_°C_per_s": "5.7e+10", "log10_rate_constant_per_s": {"rev-vdW-DF2": [7.5, 8.1, 8.5], "r²SCAN+rVV10": [8.8, 9.1, 9.3], "optB88-vdW": [5.6, 6.5, 7.1], "RPBE": [-1.0, 1.0, 2.5], "range": [9.8, 8.1, 6.8], "range_without_RPBE": [3.2, 2.6, 2.2]}}}, "in_rev-vdW-DF2": {"apart": {"AlH(Cp)*": "Al to 2 Al and 2 Co; C to 1 Co (×2); C to 1 Al and 1 Co (×2); H to 1 Co", "Al(Cp)*": "Al to 2 Al and 2 Co", "H*": "H to 2 Co"}, "along_the_path": {"before": {"eV_against_the_top_on_the_structures_mesh": -0.01, "parting_Al1–H12_Å": 2.04, "bonded": "Al to 2 Al and 2 Co; C to 1 Co (×2); C to 1 Al and 1 Co (×2); H to 1 Co"}, "top": {"eV_against_the_top_on_the_structures_mesh": 0.0, "parting_Al1–H12_Å": 2.36, "bonded": "Al to 2 Al and 2 Co; C to 1 Co (×2); C to 1 Al and 1 Co (×2); H to 1 Al and 1 Co"}, "after": {"eV_against_the_top_on_the_structures_mesh": -0.12, "parting_Al1–H12_Å": 3.02, "bonded": "Al to 2 Al and 2 Co; C to 1 Co (×2); C to 1 Al and 1 Co (×2); H to 1 Al and 2 Co"}}, "at_the_top": {"bonds_to_the_slab_Å": {"Al1–Co(s)": [2.3, 2.38], "Al1–Al(s)": [2.53, 2.94], "C4–Co(s)": [2.1], "C6–Co(s)": [2.06], "C6–Al(s)": [2.53], "C8–Co(s)": [2.08], "C8–Al(s)": [2.52], "C10–Co(s)": [2.1], "H12–Co(s)": [1.55], "H12–Al(s)": [2.02]}, "own_bonds_Å": {"Al1–C2": 2.08, "C2–C4": 1.53, "C4–C6": 1.45, "C6–C8": 1.5, "C2–C10": 1.53, "C8–C10": 1.45}, "bader_charge_e": -0.35, "bader_charges_e": {"Al1": 1.42, "C2": -0.63, "C4": -0.19, "C6": -0.24, "C8": -0.24, "C10": -0.19}, "work_function_eV": {"clean": 5.0, "with_it": 3.89}, "d_band_centre_of_the_bonded_atoms_when_clean_eV": -0.72, "largest_move_of_a_slab_atom_Å": 0.27, "wavenumbers_cm-1": "246i 141 153 170 245 252 316 332 339 402 546 564 587 715 723 830 833 845 903 905 952 957 986 1021 1032 1123 1201 1239 1277 1309 1667 2830 3020 3027 3034 3041", "structure_Å": "Al1 0.00 0.00 1.65; C2 1.67 -1.05 2.31; H3 1.62 -1.00 3.42; C4 3.08 -0.58 1.91; H5 3.45 0.33 2.39; C6 3.95 -1.73 1.84; H7 4.93 -1.75 2.33; C8 3.09 -2.96 1.84; H9 3.45 -3.87 2.34; C10 1.71 -2.54 1.93; H11 0.99 -3.20 2.42; H12 1.46 1.78 1.13; Al(s) 1.39 -0.88 -0.27; Al(s) -1.93 1.48 -0.01; Co(s) -1.10 -0.85 -0.18; Co(s) 0.57 1.51 -0.11; Co(s) 3.80 -0.87 -0.04; Al(s) 4.70 -3.20 -0.08; Co(s) 2.20 -3.14 -0.02; Al(s) 3.04 1.45 -0.07"}}, "notes_on_the_results": {"doubts": ["AlH(Cp)* has a ring that lies on the slab, and holds its Al by only one carbon, so it's well on the way to splitting."]}, "run_times": ["a search for a fragment's poses with the learned potential PET-MAD (76 atoms): 633 s on 16 vCPUs (AMD EPYC).", "a search for a step's saddles with the learned potential PET-MAD (76 atoms): 621 s on 16 vCPUs (AMD EPYC).", "rev-vdW-DF2 search for a saddle and its ends in our DFT code, with the learned potential PET-MAD choosing the steps, 2 runs (76 atoms): 171 to 198 s each on 16 vCPUs (AMD EPYC).", "rev-vdW-DF2 relaxation of a slab in our DFT code (64 atoms): 17 s on 16 vCPUs (AMD EPYC).", "rev-vdW-DF2 single point on a slab in our DFT code, with a search for lower electronic states, 3 runs (64 to 76 atoms): 11 to 488 s each on 16 vCPUs (AMD EPYC).", "r²SCAN+rVV10 single point on a slab in our DFT code, with a search for lower electronic states, 2 runs (64 to 76 atoms): 62 to 111 s each on 16 vCPUs (AMD EPYC).", "optB88-vdW single point on a slab in our DFT code, with a search for lower electronic states, 2 runs (64 to 76 atoms): 23 to 41 s each on 16 vCPUs (AMD EPYC).", "RPBE single point on a slab in our DFT code, with a search for lower electronic states, 2 runs (64 to 76 atoms): 15 to 37 s each on 16 vCPUs (AMD EPYC).", "searches for saddles and their ends with a learned potential, and not DFT (76 atoms): 33 s on one shared H100.", "rev-vdW-DF2 force constants of an adsorbate by finite differences in our DFT code, 2 runs (76 atoms): 413 to 523 s each on 16 vCPUs (AMD EPYC)."]}